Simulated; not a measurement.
{"formula": "HfSe2", "space_group": "P-3m1", "property": "point defect", "of": {"defect": "Fe on Hf's site"}, "method": {"name": "r²SCAN+rVV10 supercell at one k-point, searched from several starting structures in PBEsol, corrected for its size, and set against HSE06's band edges", "program": "VASP 6.6.1, with our DFT code for the band edges and the permittivity, and pydefect 0.10.1 for the correction", "known_error": "Twenty-nine levels of Ti to Cu, nearly all in tetrahedral semiconductors, were 0.2 eV from measured ones on average, but both in gaps of over 3.5 eV were 0.8 too high; formation energies were 0.5 eV off for Schottky and Frenkel pairs, nearly all in halides, and a like calculation of neutral oxygen vacancies was 0.8 eV off."}, "notes": ["Charges from +2 to −4 were calculated, in a supercell of 54 atoms whose images lie 11.3 Å apart. There, at one mean-value k-point, away from Γ, VASP relaxed 36 defect structures with PBEsol, and then, with r²SCAN+rVV10, the best at each charge that the defect held. A relaxation stops, often at its first step in the second functional, once it is predicted to gain under 4 meV more in the first or 8 meV in the second, and that gain is counted. One that runs out of steps may have up to 50 meV left. The size correction (after Kumagai and Oba) uses a static permittivity of 6 to 44 by axis.", "Where Fe has a partly filled d or f shell, its levels are less sure, since r²SCAN misplaces such a shell.", "Only the nearest neighbours are listed, so longer bonds may be left out.", "The remaining notes are on the crystal's structure and ground state.", "With spin–orbit coupling a gap in r²SCAN+rVV10 is usually too narrow, so it needn't be nearer the real one than the gap without."], "caution": "Some of these results are doubtful; see the notes after them.", "values": {"stable_charges": null, "transition_levels": null, "formation_energy_with_fermi_level_at_valence_band_top_eV": null, "formation_energy_with_fermi_level_in_mid_gap_eV": null}, "structure": {"cell": {"a": 3.752, "c": 6.207}, "sites": [["Hf", "1a", 0, 0, 0], ["Se", "2d", "1/3", "2/3", 0.2511]], "relaxed_in": "r²SCAN+rVV10", "starting_structure": "a calculated one from the Materials Project"}, "ground_state": {"method": "r²SCAN+rVV10", "program": "our DFT code", "energy_above_hull_meV_per_atom": 0, "magnetic_order": "none"}, "notes_on_the_results": {"notes": ["The band edges are HSE06's, by our DFT code, 1.2 eV apart. Aligned by the mean electrostatic potential, HSE06's valence-band top lies 0.17 eV below r²SCAN+rVV10's, and its conduction-band bottom 0.18 eV above r²SCAN+rVV10's, whose gap is 0.81 eV with the supercell's settings. These values leave out spin–orbit coupling, which narrows the ground state's gap by 0.18 eV. Unless it is said below, a deep level stays put while those edges move, so its depth changes by that edge's shift.", "The defect's levels aren't settled, since at a charge of −2 a run didn't finish or didn't settle.", "The study goes on without counting those runs of the defect, so none of the numbers below is settled. That leaves no calculated state at a charge of −2, though one there may be stable. It may lie far lower, so any formation energy below may be far too high, and any charge beyond those that were calculated is a guess. As the Fermi level rises through the gap, the defect's charge goes from 0 to −1. (0/−1) lies 0.21 eV above the valence-band top and 0.95 eV below the conduction-band bottom.", "At a charge of −1, with five unpaired electrons and 83% of the atoms' spin on one Fe, it has 6 Se at 2.59 to 2.62 Å, where Hf had 6 Se at 2.67 Å. At a charge of 0, with four unpaired electrons and 88% of the atoms' spin on one Fe, it has 6 Se at 2.49 to 2.66 Å, where Hf had 6 Se at 2.67 Å.", "Formation energy, not settled: 0.71 eV with the Fermi level in mid-gap (1.08 eV at the valence-band top and 0.13 eV at the conduction-band bottom), under the conditions of growth that favour the defect most, with chemical potentials, counted from the elements at 0 K, of −0.67 eV for Fe and −4.28 eV for Hf, in equilibrium with solid FeSe₂ from the Materials Project.", "At a charge of 0 the defect can capture an electron from the conduction-band bottom, which frees 0.95 eV. Its luminescence isn't settled, since its levels aren't, so these numbers are only for information. The atoms then move, by 3.5 amu^½ Å in mass-weighted distance, and give 0.33 eV to phonons, so the emission peaks at 0.62 eV. Of that relaxation, 0.14 eV is the correction for the cell's size, mostly for the ions' polarisation beyond it. The motion and its forces are only those within the cell. By the forces that set off that motion, the phonons' mean energy is 18 meV, and so the Huang–Rhys factor is 18. That makes the band 0.18 eV wide at half its height in the cold, and 0.31 eV at 300 K. The two states' parabolas cross 0.30 eV up, which is the classical barrier to capture without light. Any error in HSE06's gap passes into these energies.", "These further numbers aren't settled. A state at a charge of −2 isn't counted, since the run of another spin didn't settle. If it is counted, then by r²SCAN+rVV10's own states, at +2, +1, 0, −1 and −2, the uncounted state at a charge of −2 misses being stable by 0.60 eV.", "The remaining notes are on the crystal's structure and ground state.", "At its size, the gap in r²SCAN+rVV10 is typically 20 to 40% too narrow, by our tests, and can be under half the real one."]}, "run_times": {"this_property": ["Our DFT code, r²SCAN single point, 2 runs (3 atoms): 5 s (144 k-points) and 8 s (600 k-points) on 4 vCPUs (AMD EPYC).", "Our DFT code, r²SCAN single point with band energies, 4 runs (3 atoms): from 5 s (320 k-points, bands at 15 k-points) to 7 s (320 k-points, bands at 207 k-points) on 4 vCPUs (AMD EPYC), summing to 23 s.", "Our DFT code, HSE06 single point with band energies (3 atoms, 243 k-points, bands at 4 k-points): 40 s on 16 vCPUs (AMD EPYC).", "Our DFT code, r²SCAN DFPT Γ-point phonons, permittivity and Born charges with their ground state (3 atoms, 243 k-points, 1,125-point k-mesh for the density and further k-points of its own for the field's response): 58 s on 4 vCPUs (AMD EPYC).", "pydefect, finite-size charge corrections, 37 runs: 2 to 6 s each on 4 vCPUs, summing to 95 s.", "Its runs, timed or not, include those on the perfect crystal, and any on an element, but not those behind its hull of competing phases."]}}